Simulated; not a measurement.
{"material": "amorphous SiO₂/largely crystalline HfO₂ with an oxide layer of 50% Ca and 50% Nb, at 3.6×10¹⁴ cations/cm²", "family": "thinner and thicker dipole layers between amorphous silica and largely crystalline hafnia", "design": {"dopant": "Ca", "codopant": "Nb", "share": 50, "cations": 4}, "added_cations_1e14_per_cm2": {"Ca": 1.81, "Nb": 1.81}, "method": "Learned potentials made this structure. NEP89 quenched the two films, and PET-MAD relaxed them, and then, with every mass set to 25 u, melted the middle of the stack at 5000 K, held it at 3200 K for 4.5 ps, cooled it to 1400 K in 9 ps and then to 100 K, and relaxed it. r²SCAN in our DFT code at 500 eV (PAW, Γ point, dipole correction) then relaxed it for up to 12 steps, towards 0.12 eV/Å. Atoms tagged 0 stayed where the potentials put them, and those tagged 2 moved as one body. The undoped stacks' and crystalline oxides' values were calculated beforehand in our DFT code, with the same PAW files. A threshold shift is the vacuum step of a blank, which is the same stack with a layer of HfO₂, less this stack's. The blank's layer has as many cations as this one. What HSE06 adds to the blank is taken from a blank with eight. No cell was tested for whether bonds still join the silica to the hafnia.", "check_against_measurements": {"summary": "At these doses this method failed its check, on La, Al and Y. With 4 cations their shifts from the blank were 0.165 V off (root mean square), where predicting no shift gives 0.166, and with 12 they were 0.37 V off, against 0.29. From the stack with no layer, which wasn't the check's zero, they were 0.05 and 0.20 V off. At both doses the three came out in the measured order, and differences between them were 0.04 and 0.31 V off, against 0.26 and 0.47 for predicting none. The measured values were interpolated or scaled from other doses. The other elements, and the gap, thickness and energy, are unchecked.", "properties": {}}, "limits": "There is no silicon channel, gate metal or fixed charge, and the layer was put at the interface by hand. The potentials have no explicit long-range electrostatics. PET-MAD's energies favour large dipoles more than r²SCAN's do, so it probably exaggerates differences between layers. The slab's free faces can set its gap. The melt's height is fixed by an assumed volume for each oxide, which the added thickness mostly repeats.", "zero_of_the_shifts": "The blank only adds HfO₂ to HfO₂, which should shift nothing, yet its vacuum step lies 0.21 ± 0.05 V from that of the stack with no layer, for an unknown cause. So the zero of these shifts is unsure by about that much, and those from the blank were mostly more negative than the measured ones.", "cells": 128, "threshold_shift_V": {"mean": -0.224, "standard_error": 0.067}, "added_thickness_angstrom": {"mean": 1.373, "standard_error": 0.025}, "slab_gap_r2SCAN_plus_HSE06_opening_eV": {"mean": 4.455, "standard_error": 0.043}, "energy_per_cation_from_crystalline_oxide_eV": {"mean": -0.488, "standard_error": 0.064}, "single_cells_shifts_V": [0.27, -0.43, -0.04, 1.51, 0.47, -0.07, -1.32, 0.4, -1.02, -0.29, 0.22, -0.35, -1.56, 0.88, -0.04, 1.08, 0.03, -2.28, -0.31, -0.12, -0.51, 0.08, -0.88, 0.57, -0.53, -0.06, 0.39, -0.63, -0.6, 0.51, 0.57, -0.45, 0.06, -0.66, -0.17, 0.77, -0.81, 1.29, 0.21, -0.3, 0.06, -0.47, -0.41, -0.88, 0.07, -0.2, -0.06, -0.58, -1.19, 0.95, -0.24, -0.96, -0.3, -1.29, -0.95, -0.74, -0.99, 0.99, -0.15, -0.17, -0.08, -0.08, 0.02, 0.32, 0.31, -0.76, -0.25, 0.32, -0.28, 0.11, -0.9, -0.13, 0.45, -0.51, -0.94, -0.54, -0.38, -1.23, -0.7, -0.88, 2.27, 1.05, -0.51, -1.94, 0.12, -0.34, -1.32, -1.15, -0.72, 0.15, 1.15, 0.62, 0.05, 0.77, -1.28, 0.79, -0.28, -1.35, -0.63, -1.25, 0.04, -1.07, -0.03, -0.02, -0.7, -0.61, -0.33, -0.66, 0.25, -0.22, 0.06, -0.47, -2.2, 0.54, 0.57, 0.41, -0.24, -0.31, -1.2, 0.04, -0.85, 0.78, -0.74, 0.0, -1.13, -0.83, 2.1, -0.32], "report": "Means over 128 cells, each ± its standard error. Learned potentials melted, quenched and relaxed them, and r²SCAN relaxed their middles further.\nThreshold shift from the blank: −0.22 ± 0.07 V. Single cells scatter by 0.76 V, with quartiles of −0.71, −0.24 and +0.17 V.\nThat is a dipole of −0.16 ± 0.05 D for each added cation, counted positive where the hafnia's side is positive.\nFrom the stack with no layer, the shift would be −0.01 ± 0.07 V. At this dose that zero came nearer the measurements, on the three elements that were compared.\nFormal ionic charges on the same atoms, with no electronic screening, would give −0.42 ± 0.30 V from the blank.\nIn 4 of the cells, HSE06 at fixed atoms moves the shift by −0.00 ± 0.01 V. That isn't included.\nNo measured shift was compared for Ca.\nNo measured shift was compared for Nb.\nCa: effective coordination number 4.7, with Ca–O bonds of 2.34 Å. Of its oxygens, 47% also bind Si and 63% Hf. Its depths have a standard deviation of 1.8 Å.\nNb: effective coordination number 4.6, with Nb–O bonds of 1.92 Å. Of its oxygens, 32% also bind Si and 64% Hf. Its depths have a standard deviation of 1.4 Å.\nAgainst the stack with no layer, Si–O–Si bridges change by −0.9 ± 0.2 a cell, and oxygens on just one Si by +1.9 ± 0.3. Against the blank, whose HfO₂ itself opens about two bridges, they change by +0.7 ± 0.2 and −1.2 ± 0.3.\nThickness added to the stack with no layer: +1.37 ± 0.03 Å. The melt was held 1.32 Å taller, by an assumed 36.2 Å³ for each added cation with its oxygen, so this thickness mostly repeats an input.\nGap of the whole slab: 4.46 ± 0.04 eV, against 5.13 in the blank. It is r²SCAN's mean of 3.32 eV, plus the 1.14 eV that HSE06 adds in 4 of the cells.\nIn r²SCAN the highest filled state lies 95% on O, with 32% in the two unmelted outer layers. In r²SCAN the lowest empty state lies 58% on Nb, 33% on O, 8% on Hf, with 4% in the two unmelted outer layers. A state's shares are as our DFT code divides it among the atoms, and another division would give other shares.\nEnergy to take in a cation from CaO (space group 225, relaxed in r²SCAN in VASP) and Nb₂O₅ (space group 15, relaxed in r²SCAN in VASP): −0.49 ± 0.06 eV. It includes what the fast quench leaves in the glass.\nThe blank's layer has as many cations as this one. What HSE06 adds to the blank is taken from a blank with eight. No cell was tested for whether bonds still join the silica to the hafnia.\nr²SCAN's root mean square force on the melted atoms was 0.17 eV/Å before it relaxed them. The largest force left in a cell has a median of 0.10 eV/Å, and is at most 1.40.", "run_times": ["melt and quench of 2 cells with the learned potential PET-MAD, 64 runs (155 atoms): 2,238 to 5,243 s each on 4 vCPUs (AMD EPYC, Intel Xeon).", "r²SCAN relaxation in our DFT code, 128 runs (155 atoms): 98 to 640 s each on 16 vCPUs (AMD EPYC, Intel Xeon).", "HSE06 single point in our DFT code, 4 runs (155 atoms): 400 to 647 s each on 16 vCPUs (AMD EPYC)."]}